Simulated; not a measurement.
{"formula": "Hf2V3Co", "space_group": "R-3m", "property": "phonon-limited electrical resistivity", "method": {"name": "Harmonic phonons and their coupling to the electrons by linear response in PBEsol, with spin–orbit coupling, and then the Boltzmann equation, whose result our own script scales to the converged plasma energy", "program": "dft", "known_error": "In our tests on 16 heavy metals it gave 0.6 to 1.3 times the measured resistivities, and typically 0.85 times."}, "notes": ["Its metals are perfectly ordered here, and a real alloy of them may not be. The resistivity is the ordered model's. Scattering by disorder is left out, and can far outweigh the phonons', so the disordered alloy's may be many times higher.", "The mesh of phonons stands for a supercell 12 Å wide. The electrons' smearing of 0.4 eV, with which the phonons were calculated, can hide a weak charge-density wave. For the sums over the Fermi surface, the phonons and their coupling were interpolated onto a much denser mesh.", "The resistivity that is given without an axis is the inverse of the conductivity's mean over directions, the mean free path is a mean too, and the plasma energy a root mean square.", "In our tests on 19 superconductors, which were without spin–orbit coupling, λ in PBEsol missed the value inferred from experiment by a factor of 1.4 on average.", "It's in PBEsol since we don't run r²SCAN's linear response with spin–orbit coupling."], "caution": "Some of these results are doubtful; see the notes after them.", "values": {"resistivity_300K_microohm_cm": 45, "resistivity_by_axis_300K_microohm_cm": {"a": 48, "c": 39}, "resistivity_rise_300K_percent_per_K": 0.37, "resistivity_77K_microohm_cm": 5.9, "resistivity_of_8nm_wire_along_best_of_three_axes_300K_microohm_cm": 53, "current_weighted_mean_free_path_300K_nm": 4.6, "drude_lifetime_300K_fs": 15, "electronic_thermal_conductivity_by_wiedemann_franz_300K_W_per_m_K": 16, "plasma_energy_eV": 2.7, "plasma_energy_by_axis_eV": {"a": 2.6, "c": 3.0}, "root_mean_square_fermi_speed_1e6_m_per_s": 0.26, "states_of_both_spins_at_fermi_level_per_eV_per_atom": 0.64, "electron_phonon_coupling_lambda": 0.28, "transport_electron_phonon_coupling": 0.28, "phonon_energy_below_which_half_of_the_transport_coupling_lies_meV": 19, "phonon_energy_below_which_half_of_the_resistivity_at_77K_lies_meV": 15}, "structure": {"cell": {"a": 5.096, "c": 12.352}, "sites": [["Hf", "6c", 0, 0, 0.3744], ["V", "9d", 0.5, 0, 0.5], ["Co", "3a", 0, 0, 0]], "relaxed_in": "r²SCAN", "starting_structure": "a calculated one from the Alexandria database"}, "ground_state": {"method": "r²SCAN", "program": "dft", "energy_above_hull_meV_per_atom": 0, "magnetic_order": "none"}, "notes_on_the_results": {"notes": ["The values aren't for the structure given, but for the one to which it relaxes again in PBEsol without spin–orbit coupling, where its volume is 2.4% smaller.", "In μΩ cm, the resistivity is 1207 times the transport coupling, λ_tr, over the square of the plasma energy in eV, times 0.94 for how fully 300 K excites the phonons, and times 1.04 for the rest: the current favours the states that scatter least, and the bands change within kT of the Fermi level. The rise with temperature and the value at 77 K are by Ziman's formula, which at 77 K lay 10 to 80% above the full Boltzmann equation in our tests.", "The wire is a square one along c, the best of three directions at right angles, whose walls scatter every electron diffusely. Wires in other directions may differ: in our two tests on cubic metals, they gave up to 7% more in NiAl, and about twice as much in ReO₃.", "The mean free path isn't scaled to the converged plasma energy, and its convergence with the mesh for the Fermi surface wasn't checked. With an eighth of the points on the mesh for the Fermi surface, the resistivity comes out within 1%, and the wire's differs by under 1%. The density of states on the mesh for the Fermi surface is 7% below the converged one, so λ is probably about as much too low. The figure that is given for the states at the Fermi level is the converged one, and not the mesh's. There were 2 runs, in which the phonons' mesh, the k-points and the Fermi surface's mesh stood for supercells of the following widths. At 12, 37 and 99 Å, the Fermi surface wasn't well resolved, and λ was 0.28. The run at 12, 37 and 148 Å gave this result. The phonons' own mesh wasn't refined. At q = (0, 0, 1.5) and q = (0.5, 0, 0.5) in the reciprocal axes of the cell that is given, where a distortion would double the primitive cell, the phonons are merely interpolated, so an instability there could be missed."]}, "run_times": {"this_property": ["PBEsol single point, 2 runs (6 atoms): 5 s (98 k-points) and 12 s (1,024 k-points) on 4 vCPUs (Intel Xeon).", "PBEsol relaxation (6 atoms, 432 k-points, 6 steps): 18 s on 4 vCPUs (Intel Xeon).", "PBEsol+SOC DFPT electron–phonon coupling with its ground state, Boltzmann resistivity and Eliashberg equations, 2 runs (6 atoms, 432 k-points, 16-point q-mesh): 2.0 h (8,192-point fine k- and q-mesh) and 2.4 h (27,648-point fine k- and q-mesh) on 60 vCPUs (Intel Xeon).", "Together these used 265 vCPU-hours."]}}